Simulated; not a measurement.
{"formula": "TlBiTe2", "space_group": "R-3m", "property": "relaxed structure and ground state", "method": {"name": "vdW-DF-cx", "program": "VASP 6.6.1", "in_general": "The crystal is relaxed with density functional theory in VASP, a plane-wave PAW code, using vdW-DF-cx, a nonlocal van der Waals functional, with spin. DFT starts from a learned potential's guess (PET-MAD or PET-OMat) where that lies near the starting structure, and from the starting structure too where the guess goes far. A few collinear magnetic orders are tried wherever a moment survives, and the relaxation keeps the starting symmetry unless such an order lowers it. All this is at 0 K, for perfectly ordered crystals, without zero-point energy, spin–orbit coupling or a Hubbard U. VASP gives the energies, forces and stresses, and our own optimiser moves the atoms and the cell, with the stress corrected for the finite cutoff.", "caveats": ["Spin–orbit coupling, which is left out, may narrow or close this gap. In our tests on 266 insulators with bismuth, pooled over methods from PBE and r²SCAN to hybrids and G₀W₀, it took 0.45 eV off the gap in the median, and up to 1.7."]}, "values": {"volume_Å3_per_atom": 34.16, "density_g_per_cm3": 8.12, "formation_energy_eV_per_atom": -0.275, "band_gap_eV": 0.26, "least_direct_gap_eV": 0.29, "magnetic_order": "none"}, "structure": {"cell": {"a": 4.512, "c": 23.255}, "sites": [["Tl", "3a", 0, 0, 0], ["Bi", "3b", 0, 0, 0.5], ["Te", "6c", 0, 0, 0.2429]], "relaxed_in": "vdW-DF-cx", "starting_structure": "a calculated one from the Materials Project", "before_relaxation": {"space_group": "R-3m", "cell": {"a": 4.553, "c": 23.891}, "sites": [["Tl", "3a", 0, 0, 0], ["Bi", "3b", 0, 0, 0.5], ["Te", "6c", 0, 0, 0.2407]]}}, "measured": ["Measured at an unlisted temperature: a = 4.527 Å and c = 23.118 Å (Hockings and White, Acta Crystallographica 14, 328, 1961; COD 2310403). The relaxed volume is 0.1% smaller. Only the cell is compared, since that entry's coordinates are uncertain."], "notes_on_the_results": {"notes": ["Relaxed TlBiTe₂: space group R-3m, 4 atoms in the primitive cell, 34.16 Å³ per atom, 8.12 g/cm³", "Neighbours: Tl has 6 Te at 3.35 Å [TlTe₆ octahedron, angles 85 to 95°]. Bi has 6 Te at 3.15 Å [BiTe₆ octahedron]. Te has 3 Bi at 3.15 Å and 3 Tl at 3.35 Å.", "Formation energy: −0.275 eV per atom, from hcp Tl (space group P6_3/mmc), rhombohedral Bi (space group R-3m) and trigonal Te (space group P3_121).", "Magnetism: no moments survive from a start with parallel spins.", "Band gap (vdW-DF-cx): 0.26 eV, indirect, from a point near k = (0.13, 0, 1.14) to Γ. The least direct gap is 0.29 eV, at Γ. Spin–orbit coupling, which is left out, may narrow or close this gap. In our tests on 266 insulators with bismuth, pooled over methods from PBE and r²SCAN to hybrids and G₀W₀, it took 0.45 eV off the gap in the median, and up to 1.7. Here k is in the reciprocal axes of the conventional cell."]}, "run_times": {"this_calculation": ["VASP, vdW-DF-cx single point (4 atoms, 32 k-points, spin-polarised, light settings): 23 s on 16 vCPUs (Intel Xeon).", "The learned potential PET-OMat, finite-difference Hessian to precondition DFT's relaxation, 2 runs (4 atoms): 9 to 13 s each on 4 vCPUs (Intel Xeon).", "VASP, vdW-DF-cx relaxation, 2 runs (4 atoms): 87 s (64 k-points, 4 steps) and 1.8 min (196 k-points, 3 steps) on 16 vCPUs (Intel Xeon).", "VASP, vdW-DF-cx single point with band energies (4 atoms, 196 k-points, bands at 153 k-points): 92 s on 16 vCPUs (AMD EPYC).", "Together these used 84 vCPU-minutes."]}}